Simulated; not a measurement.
{"formula": "Al2W3O12", "space_group": "Pbcn", "property": "relaxed structure and ground state", "method": {"name": "HSEsol", "program": "dft", "in_general": "The crystal is relaxed with density functional theory in a plane-wave PAW code, using HSEsol, a hybrid of PBEsol with a quarter of exact exchange at short range, with spin. DFT starts from a learned potential's guess (PET-MAD or PET-OMat) where that lies near the starting structure, and from the starting structure too where the guess goes far. A few collinear magnetic orders are tried wherever a moment survives, and the relaxation keeps the starting symmetry unless such an order lowers it. All this is at 0 K, for perfectly ordered crystals, without zero-point energy, spin–orbit coupling, a Hubbard U or long-range dispersion forces. Here r²SCAN relaxes each crystal first and searches its magnetic orders. HSEsol then relaxes it again on a coarser k-mesh, and its energy is corrected to the usual mesh by the change that r²SCAN shows between the two. In HSE06, where we tested it, that leaves an error of about 2 meV per atom in an insulator, and up to 20 in a metal. Where both functionals give a crystal no moments and a gap of over 0.15 eV, and r²SCAN shows that the coarser mesh displaces its structure, that is corrected in the same way.", "caveats": ["HSEsol keeps HSE06's screening length, which HSE06's authors chose partly by its agreement with 13 solids' measured band gaps, and this crystal may have been among them."]}, "values": {"volume_Å3_per_atom": 15.25, "density_g_per_cm3": 5.11, "formation_energy_eV_per_atom": -2.463, "band_gap_eV": 6.22, "least_direct_gap_eV": 6.28, "magnetic_order": "none"}, "structure": {"cell": {"a": 12.595, "b": 9.029, "c": 9.117}, "sites": [["Al", "8d", 0.1188, 0.2502, 0.0337], ["W", "4c", 0, 0.5247, 0.25], ["W", "8d", 0.1445, 0.105, 0.3823], ["O", "8d", 0.0219, 0.1836, 0.43], ["O", "8d", 0.0661, 0.3641, 0.8786], ["O", "8d", 0.0939, 0.4113, 0.1616], ["O", "8d", 0.139, 0.0875, 0.9101], ["O", "8d", 0.1673, 0.1389, 0.1947], ["O", "8d", 0.245, 0.1835, 0.4913]], "relaxed_in": "HSEsol", "starting_structure": "a calculated one from the Materials Project", "before_relaxation": {"space_group": "Pbcn", "cell": {"a": 12.608, "b": 9.087, "c": 9.165}, "sites": [["Al", "8d", 0.1197, 0.2502, 0.035], ["W", "4c", 0, 0.524, 0.25], ["W", "8d", 0.1449, 0.1025, 0.3806], ["O", "8d", 0.02, 0.1808, 0.4262], ["O", "8d", 0.0644, 0.365, 0.8827], ["O", "8d", 0.0966, 0.4091, 0.1653], ["O", "8d", 0.14, 0.0914, 0.9075], ["O", "8d", 0.1708, 0.1366, 0.1924], ["O", "8d", 0.2445, 0.1818, 0.4933]]}}, "notes_on_the_results": {"notes": ["Relaxed Al₂W₃O₁₂: space group Pbcn, 68 atoms in the primitive cell, 15.25 Å³ per atom, 5.11 g/cm³", "Neighbours: Al has 6 O at 1.86 to 1.90 Å [AlO₆ octahedron]. W1 and W2 have 4 O at 1.75 to 1.76 Å [WO₄ tetrahedron]. O1, O2, O3, O4, O5 and O6 have 1 W at 1.75 to 1.76 Å and 1 Al at 1.86 to 1.90 Å (W–O–Al 143 to 173°). The shortest Al–W distance is 3.45 Å.", "Formation energy: −2.463 eV per atom, from fcc Al (space group Fm-3m), bcc W (space group Im-3m) and O₂ molecules.", "Magnetism: no moments.", "r²SCAN had relaxed the crystal to 15.41 Å³ per atom.", "Band gap (HSEsol): 6.22 eV, indirect, from Γ to a point near k = (0, 0.42, 0). At their nearest, the two edges' k-points lie 0.29 Å⁻¹ apart. The least direct gap is 6.28 eV, at Γ. On this structure r²SCAN's gap is 5.17 eV, and its least direct gap is 5.22 eV. Here k is in the reciprocal axes of the conventional cell."]}, "run_times": {"this_calculation": ["The learned potential PET-MAD, first guess at the structure, which DFT may not use (68 atoms): 32 s on 4 vCPUs (AMD EPYC).", "r²SCAN single point, 3 runs (68 atoms): from 16 s (8 k-points, spin-polarised) to 22 s (36 k-points) on 16 vCPUs, summing to 59 s.", "r²SCAN single point (68 atoms, 4 k-points): 17 s on 4 vCPUs (AMD EPYC).", "r²SCAN relaxation (68 atoms, 8 k-points, 5 steps): 22 s on 16 vCPUs (AMD EPYC).", "HSEsol relaxation (68 atoms, 4 k-points, 6 steps): 7.1 min on 32 vCPUs (AMD EPYC).", "r²SCAN single point with band energies, 3 runs (68 atoms, 8 k-points): from 13 s (bands at 8 k-points) to 93 s (bands at 48 k-points) on 16 vCPUs, summing to 2.2 min.", "HSEsol single point with band energies (68 atoms, 4 k-points, bands at 1 k-point): 5.3 min on 32 vCPUs (Intel Xeon).", "Together these used 7.6 vCPU-hours."]}}